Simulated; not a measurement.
{"formula": "Ba3SiO5", "space_group": "I4/mcm", "property": "point defect", "of": {"defect": "interstitial H"}, "method": {"name": "r²SCAN supercell at one k-point, searched from several starting structures in PBEsol, relaxed in VASP, given its energies by single points in our DFT code, corrected for its size, and set against HSE06's band edges", "program": "VASP 6.6.1 for the supercells' structures, with our DFT code for their energies, our DFT code for the band edges and the permittivity, and pydefect 0.10.1 for the correction", "known_error": "Hydrogen's levels were 0.07 eV from measured ones on average in eight semiconductors, though in wide gaps it came out deep where a shallow state is also seen; formation energies were 0.5 eV off for Schottky and Frenkel pairs, nearly all in halides, and a like calculation of neutral oxygen vacancies was 0.8 eV off. All those tests but the oxygen vacancies' had VASP's energies for the supercells, and not our DFT code's. The cells weren't relaxed again in our DFT code, which would usually change the energies only slightly."}, "notes": ["Charges from +1 to −1 were calculated, in a supercell of 72 atoms whose images lie 10.3 Å apart. There, at one mean-value k-point, away from Γ, VASP relaxed twelve defect structures with PBEsol, and then, with r²SCAN, the best at each charge that the defect held. A relaxation stops, often at its first step in the second functional, once it is predicted to gain under 4 meV more in the first or 8 meV in the second, and that gain is counted. One that runs out of steps may have up to 50 meV left. The size correction (after Kumagai and Oba) uses a static permittivity of 20 to 28 by axis.", "Only its likeliest places were calculated, so a lower one may have been missed. Only the nearest neighbours are listed, so longer bonds may be left out. HSE06 often makes so wide a gap too narrow, by a few tenths of an eV or, in the widest, by over 2 eV, so levels may lie further from one edge or both than is given, and one just inside the true gap may be missed. The edges' error also passes into the formation energies of charged states, and of those with a shallow or localised carrier.", "The remaining notes are on the crystal's structure and ground state.", "The gap in r²SCAN is typically 20 to 30% too narrow, by our tests."], "values": {"host_band_gap_eV": 5.01, "stable_charges": [1, -1], "transition_levels": [{"charges": "+1/-1", "above_valence_band_eV": 3.53, "below_conduction_band_eV": 1.48}], "formation_energy_with_fermi_level_at_valence_band_top_eV": {"+1": -1.53, "-1": 5.54}, "formation_energy_with_fermi_level_in_mid_gap_eV": 0.98, "growth_for_these_energies": {"favours_the_defect": "most", "chemical_potentials_from_elements_at_0_K_eV": {"H": -0.71}, "in_equilibrium_with": ["H₂ gas at 1000 K and 1 bar"]}}, "structure": {"cell": {"a": 7.299, "c": 11.273}, "sites": [["Ba", "4a", 0, 0, 0.25], ["Ba", "8h", 0.1824, 0.6824, 0], ["Si", "4b", 0, 0.5, 0.25], ["O", "4c", 0, 0, 0], ["O", "16l", 0.1272, 0.6272, 0.3373]], "relaxed_in": "r²SCAN", "starting_structure": "a measured one from the Crystallography Open Database"}, "ground_state": {"method": "r²SCAN", "program": "our DFT code", "energy_above_hull_meV_per_atom": 0, "magnetic_order": "none"}, "notes_on_the_results": {"notes": ["Aligned by the mean electrostatic potential, HSE06's valence-band top lies 0.76 eV below r²SCAN's, and its conduction-band bottom 0.37 eV above r²SCAN's, whose gap is 3.89 eV with the supercell's settings. Unless it is said below, a deep level stays put while those edges move, so its depth changes by that edge's shift.", "The formation energies and levels are from single points in our DFT code with r²SCAN, at the same k-point, on the structures that VASP relaxed: the perfect cell's and the defect's at charges of +1, 0 and −1, and also as the trapped electron distorts it. The elements' energies are our DFT code's too, as the chemical potentials are. The structures, the spins, the orbitals that decide which states count and the relaxation that follows a capture are VASP's. So are r²SCAN's own gap and band edges above.", "The level (+1/−1) takes more than one electron at once (negative U), and there the charge 0 lies 0.48 eV higher with its electron self-trapped (and its self-interaction taken out).", "At a charge of +1, it has 1 O at 0.98 Å. At a charge of −1, it has 1 Si at 1.66 Å and 1 Ba at 2.26 Å.", "The following capture's numbers are only for information, and aren't settled, since one of its two states is never stable. At a charge of 0 the defect can capture a hole from the valence-band top, which frees 4.01 eV. The atoms then move, and give 2.13 eV to phonons, so the emission peaks at 1.88 eV. Of that relaxation, 0.41 eV is the correction for the cell's size, mostly for the ions' polarisation beyond it. The motion and its forces are only those within the cell. By the forces that set off that motion, the phonons' mean energy is 204 meV, and so the Huang–Rhys factor is 10. That makes the band 1.55 eV wide at half its height in the cold, and 1.55 eV at 300 K. The two states' parabolas cross 0.41 eV up, which is the classical barrier to capture without light. Any error in HSE06's gap passes into these energies. This capture is at the level (+1/0), 4.01 eV above the valence-band top and 1.00 eV below the conduction-band bottom. That isn't among the levels above, since the state at a charge of 0 misses being stable by 0.48 eV where it comes nearest. In that state the electron traps itself. 36% of its orbital is on one O, with 18% on one H and 30% in all on three Ba nearby. The O's bond to H, of 0.98 Å, lengthens by 0.25 Å, and its 6 bonds to Ba, of 2.75 to 3.00 Å, change by between −0.31 and +0.35 Å. The O moves 0.40 Å relative to those neighbours. Farther out, one O at 2.97 Å moves most, by 0.76 Å outwards.", "With the Fermi level at the valence-band top, the formation energy is 2.48 eV at a charge of 0. By these runs that charge is never stable.", "H₂ is taken as no richer than at 1000 K and 1 bar, and all else is at 0 K. Steam and hydrogen's other gaseous compounds are counted only as solids at 0 K, so in a crystal that hydrogen reduces easily the true formation energy is higher. With the Fermi level less than 1.53 eV above the valence-band top its energy is below zero, so it would form until it had pushed the Fermi level back."]}, "run_times": {"this_property": ["Our DFT code, r²SCAN single point, 6 runs: from 8 s (18 atoms, 32 k-points) to 1.8 min (73 atoms, 1 k-point, spin-polarised) on 4 vCPUs, summing to 6.3 min.", "Our DFT code, HSE06 single point with band energies (18 atoms, 16 k-points, bands at 1 k-point): 31 s on 16 vCPUs (AMD EPYC).", "Our DFT code, r²SCAN single point with band energies, 2 runs (18 atoms, 75 k-points): 6 s (bands at 4 k-points) and 31 s (bands at 14 k-points) on 4 vCPUs.", "Our DFT code, r²SCAN DFPT Γ-point phonons, permittivity and Born charges with their ground state (18 atoms, 32 k-points, 32-point k-mesh for the density and further k-points of its own for the field's response): 26 s on 16 vCPUs (AMD EPYC).", "pydefect, finite-size charge corrections, 17 runs: 2 to 4 s each on 4 vCPUs, summing to 41 s.", "Its runs, timed or not, include those on the perfect crystal, and any on an element, but not those behind its hull of competing phases."]}}